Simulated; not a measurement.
{"formula": "Al2VO4(OH)3", "space_group": "C2/m", "property": "electric field gradients and quadrupole couplings", "method": {"name": "r²SCAN", "program": "dft", "known_error": "In our tests on 74 crystals, 83 quadrupole couplings of various elements lay typically 10% from the measured ones, and within 25% four times in five, though small ones can be far off."}, "notes": ["The gradients are for atoms at rest. Vzz is the tensor's principal value of largest size. A coupling is the size of eQVzz/h, for the isotope's tabulated quadrupole moment Q (Stone, IAEA, INDC(NDS)-0833, 2021). A site's number counts its element's sites in the structure's order.", "Our tests had no ²H. Where water or a CH₃, NH₃ or NH₄ group turns, a measured coupling is an average, and can be far smaller.", "The remaining notes are on the crystal's structure and ground state.", "In our tests on thirteen oxides of pentavalent V, the gap in r²SCAN was from 13% narrower than the measured one to 30% wider, and more often wider."], "caution": "Some of these results are doubtful; see the notes after them.", "structure": {"cell": {"a": 13.687, "b": 8.287, "c": 5.25, "beta": 112.7}, "sites": [["Al", "4g", 0, 0.1912, 0], ["Al", "4i", 0.178, 0, 0.9582], ["V", "4i", 0.3464, 0, 0.6144], ["O", "4i", 0.0853, 0, 0.1841], ["O", "4i", 0.2404, 0, 0.7108], ["O", "4i", 0.2951, 0, 0.2608], ["O", "8j", 0.0796, 0.3312, 0.2744], ["O", "8j", 0.0988, 0.1765, 0.8337], ["H", "4i", 0.1292, 0, 0.3813], ["H", "8j", 0.0988, 0.2444, 0.6844]], "relaxed_in": "r²SCAN", "starting_structure": "a guess, made by putting other elements into another crystal's structure, and relaxing or resizing it with learned potentials"}, "values": {"sites": {"Al1": {"Vzz_1e21_V_per_m2": -0.88, "asymmetry": 0.72, "Vzz_axis": "towards a neighbouring O", "isotope": "27Al", "quadrupole_coupling_size_MHz": 3.1, "highest_NQR_line_MHz": 0.86}, "Al2": {"Vzz_1e21_V_per_m2": -1.28, "asymmetry": 0.88, "Vzz_axis": "towards a neighbouring O", "isotope": "27Al", "quadrupole_coupling_size_MHz": 4.53, "highest_NQR_line_MHz": 1.22}, "V": {"Vzz_1e21_V_per_m2": 2.4, "asymmetry": 0.39, "isotope": "51V", "quadrupole_coupling_size_MHz": 3.02, "highest_NQR_line_MHz": 0.637}, "O1": {"Vzz_1e21_V_per_m2": 9.74, "asymmetry": 0.15, "isotope": "17O", "quadrupole_coupling_size_MHz": 6.03, "highest_NQR_line_MHz": 1.8}, "O2": {"Vzz_1e21_V_per_m2": 3.16, "asymmetry": 0.68, "isotope": "17O", "quadrupole_coupling_size_MHz": 1.96, "highest_NQR_line_MHz": 0.546}, "O3": {"Vzz_1e21_V_per_m2": 4.19, "asymmetry": 0.01, "isotope": "17O", "quadrupole_coupling_size_MHz": 2.59, "highest_NQR_line_MHz": 0.777}, "O4": {"Vzz_1e21_V_per_m2": 3.29, "asymmetry": 0.45, "isotope": "17O", "quadrupole_coupling_size_MHz": 2.03, "highest_NQR_line_MHz": 0.589}, "O5": {"Vzz_1e21_V_per_m2": 12.0, "asymmetry": 0.58, "isotope": "17O", "quadrupole_coupling_size_MHz": 7.42, "highest_NQR_line_MHz": 2.11}, "H1": {"Vzz_1e21_V_per_m2": 3.61, "asymmetry": 0.0, "isotope": "2H", "quadrupole_coupling_size_MHz": 0.249, "highest_NQR_line_MHz": 0.187}, "H2": {"Vzz_1e21_V_per_m2": 4.19, "asymmetry": 0.07, "isotope": "2H", "quadrupole_coupling_size_MHz": 0.289, "highest_NQR_line_MHz": 0.222}}}, "ground_state": {"method": "r²SCAN", "program": "dft", "energy_above_hull_meV_per_atom": 0, "magnetic_order": "none"}, "notes_on_the_results": {"notes": ["By Löwdin's projections, Al1's p orbital along the axis of Vzz holds 0.40 electrons, and the two across it 0.41 each on average; Al2's p orbital along the axis of Vzz holds 0.41 electrons, and the two across it 0.38 each on average. These counts move charge from anions to cations, so they compare only between sites with like neighbours, and to about 0.03 electron. In our tests an imbalance of under 0.2 electron followed the gradient poorly.", "Where the asymmetry is near 1, Vzz's sign and axis say little."]}, "run_times": {"this_property": ["r²SCAN single point with electric field gradients (26 atoms, 135 k-points): 9 s on 16 vCPUs (Intel Xeon).", "r²SCAN single point (26 atoms, 135 k-points): 14 s on 16 vCPUs (Intel Xeon).", "Together these used 6.1 vCPU-minutes."]}}